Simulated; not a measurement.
{"material": "amorphous SiO₂/largely crystalline HfO₂ with an oxide layer of 75% Ga and 25% La", "family": "dipole layers between amorphous silica and largely crystalline hafnia", "design": {"dopant": "Ga", "codopant": "La", "share": 25}, "added_cations_1e14_per_cm2": {"Ga": 5.44, "La": 1.81}, "method": "Learned potentials made this structure. NEP89 quenched the two films, and PET-MAD relaxed them, and then, with every mass set to 25 u, melted the middle of the stack at 5000 K, held it at 3200 K for 4.5 ps, cooled it to 1400 K in 9 ps and then to 100 K, and relaxed it. r²SCAN at 500 eV (PAW, Γ point, dipole correction) then relaxed it for up to 12 steps, towards 0.12 eV/Å. Atoms tagged 0 stayed where the potentials put them, and those tagged 2 moved as one body. The undoped stacks' and crystalline oxides' values were calculated beforehand in the DFT code, with the same PAW files. A threshold shift is the vacuum step of a blank, which is the same stack with a layer of HfO₂, less this stack's.", "check_against_measurements": "This method missed its check: for six elements, differences between mean shifts were 0.32 V off, where 0.25 was allowed and predicting no change gives 0.44. That supports a large change's direction, and not its size. The other quantities are unchecked. No measured shift was compared for Ga.", "limits": "There is no silicon channel, gate metal or fixed charge, and the layer was put at the interface by hand. The potentials have no explicit long-range electrostatics. PET-MAD's energies favour large dipoles more than r²SCAN's do, so it probably exaggerates differences between layers. The slab's free faces can set its gap. The melt's height is fixed by an assumed volume for each oxide, which the added thickness mostly repeats.", "note": "This is one small glass. Its step scatters from glass to glass by 0.6 to 1.2 V, depending on the layer, so only the mean of many is a prediction. A state's shares are as the DFT code divides it among the atoms, and another division would give other shares.", "zero_of_the_shifts": "The blank only adds HfO₂ to HfO₂, which should shift nothing, yet its vacuum step lies 0.26 ± 0.05 V from that of the stack with no layer, for an unknown cause. So the zero of these shifts is unsure by about that much, and those from the blank were mostly more negative than the measured ones. This layer's mean shift is negative from the blank and positive from the stack with no layer, so the calculation doesn't show which way it moves a threshold.", "threshold_shift_of_all_cells_V": {"mean": -0.151, "standard_error": 0.07, "cells": 128, "mean_from_the_stack_with_no_layer": 0.114}, "r2SCAN": {"vacuum_step_hafnia_less_silica_eV": -1.778, "slab_gap_eV": 4.267, "highest_filled_state_shares": {"Si": 0.0, "O": 0.96, "Hf": 0.04, "Ga": 0.0, "La": 0.0}, "lowest_empty_state_shares": {"Si": 0.0, "O": 0.48, "Hf": 0.29, "Ga": 0.21, "La": 0.02}, "threshold_shift_V": 0.36, "largest_force_left_eV_per_angstrom": 0.113, "dopants": {"Ga": {"effective_coordination_number": 3.96, "oxygen_bond_angstrom": 1.855, "share_of_its_oxygens_on_Si": 0.41, "share_of_its_oxygens_on_Hf": 0.5}, "La": {"effective_coordination_number": 6.92, "oxygen_bond_angstrom": 2.509, "share_of_its_oxygens_on_Si": 0.5, "share_of_its_oxygens_on_Hf": 0.71}}, "Si_O_Si_bridges": 40, "oxygens_on_one_Si": 16, "O_O_bonds": 0}, "structure_from_the_learned_potentials": {"cell_angstrom": [10.5, 10.5, 29.0], "elements": "Si O O Si Si Si Si O O Si Si O Si O O O O O O Si O O Si O O O O Si O Si O Si O O O O O O Si O O O Si O Si O Si Si O Si O Si Si O O Si O O O O O O O Si O Si O O O O O O O O O Hf Hf Hf O O O Hf O Hf O Hf O Hf Hf Hf O O O Hf O O Hf Hf O O Hf Hf O O O Hf O O Hf O O Hf O O O O O Hf Hf O O Hf O O Hf O O Hf Hf O O O O O O O O O O O Hf O O O O O O O Ga Ga O Ga O O O La O O La O Ga Ga Ga O", "tags": "00011000001101010111011001100101111101110100111110001101111001001010101012121222221222212211211211212121112211121121212211221222211121121121112211111111111111111111", "positions_angstrom": [[0.76, 0.581, 5.996], [4.452, 4.374, 8.162], [8.65, 3.185, 6.885], [0.208, 4.334, 13.281], [9.124, 4.481, 10.654], [4.683, 7.5, 6.696], [5.706, 1.906, 6.089], [0.191, 9.733, 6.703], [2.17, 0.05, 5.344], [8.631, 1.666, 6.296], [6.776, 6.321, 10.667], [5.893, 7.385, 11.632], [9.533, 9.768, 7.845], [5.812, 9.921, 12.477], [4.379, 6.017, 6.083], [10.363, 4.39, 11.674], [1.183, 1.844, 6.921], [1.504, 5.356, 13.424], [5.959, 4.935, 10.736], [8.861, 8.694, 12.155], [5.341, 3.475, 5.824], [5.679, 10.017, 9.293], [6.594, 3.827, 11.772], [3.704, 10.429, 7.599], [3.813, 7.754, 8.051], [7.984, 8.746, 10.822], [8.337, 5.914, 10.964], [9.352, 4.511, 7.489], [2.787, 3.875, 6.185], [4.232, 7.48, 12.11], [4.206, 8.718, 5.705], [2.988, 7.726, 16.316], [10.198, 9.975, 9.305], [4.998, 8.648, 20.103], [8.265, 9.8, 13.233], [5.611, 2.569, 11.822], [7.197, 1.58, 5.546], [3.346, 1.488, 12.411], [3.231, 4.297, 9.285], [7.255, 5.898, 16.159], [8.646, 0.603, 7.538], [3.679, 7.7, 10.626], [1.56, 3.396, 7.133], [2.054, 3.38, 8.678], [2.86, 7.342, 9.293], [9.52, 5.01, 14.179], [0.768, 9.272, 10.28], [2.996, 5.502, 14.057], [1.395, 8.034, 9.409], [7.62, 7.162, 7.844], [9.89, 1.242, 5.303], [4.726, 0.668, 8.629], [4.1, 2.282, 11.251], [3.515, 3.738, 10.779], [8.622, 8.436, 7.841], [6.696, 9.496, 13.78], [6.814, 6.929, 9.211], [4.082, 1.468, 9.85], [5.323, 10.247, 17.971], [9.582, 4.357, 9.085], [0.354, 4.46, 6.854], [6.123, 10.27, 15.098], [4.675, 0.869, 5.369], [4.265, 4.461, 6.538], [8.019, 3.362, 11.11], [3.661, 10.243, 5.974], [2.587, 5.768, 9.358], [8.454, 5.859, 7.26], [1.959, 10.174, 10.794], [5.608, 1.663, 7.706], [3.972, 6.087, 12.892], [6.298, 7.531, 6.957], [2.526, 1.658, 19.79], [6.681, 1.608, 23.695], [8.008, 8.494, 19.004], [5.242, 1.607, 22.169], [6.47, 1.505, 18.214], [10.498, 5.102, 22.165], [6.355, 10.356, 21.882], [9.125, 5.101, 23.633], [3.829, 6.862, 21.69], [10.493, 1.606, 22.166], [0.635, 2.874, 13.735], [5.24, 8.608, 22.175], [3.827, 10.36, 21.687], [7.828, 10.355, 23.267], [9.087, 3.346, 21.682], [4.044, 6.918, 19.524], [7.831, 6.854, 23.267], [7.831, 3.351, 23.265], [2.662, 6.747, 15.083], [0.096, 6.688, 18.24], [3.869, 8.612, 23.647], [1.183, 1.636, 18.265], [7.777, 1.48, 19.826], [9.081, 6.856, 21.682], [3.83, 10.37, 19.523], [1.15, 8.456, 18.386], [1.429, 8.607, 23.694], [10.464, 3.455, 18.204], [2.578, 6.856, 23.272], [8.959, 10.309, 19.541], [6.364, 3.355, 21.874], [0.045, 10.198, 18.173], [0.28, 1.3, 16.201], [3.664, 3.472, 19.472], [1.114, 3.354, 21.874], [6.686, 5.103, 23.695], [4.262, 0.204, 16.183], [2.85, 7.046, 17.776], [2.468, 3.112, 17.665], [2.58, 3.354, 23.268], [7.469, 3.256, 17.988], [10.266, 1.579, 19.912], [1.107, 6.856, 21.881], [4.282, 8.616, 16.07], [1.105, 10.357, 21.881], [8.89, 3.309, 19.529], [2.576, 10.358, 23.271], [9.121, 8.606, 23.637], [5.012, 5.096, 20.048], [9.042, 6.886, 19.636], [3.871, 1.607, 23.643], [3.836, 3.353, 21.686], [6.423, 5.11, 17.849], [6.356, 6.857, 21.883], [1.434, 5.104, 23.694], [10.492, 8.607, 22.167], [5.247, 5.104, 22.17], [1.604, 8.619, 16.35], [4.716, 4.088, 17.738], [10.304, 8.596, 20.078], [9.077, 10.357, 21.68], [2.483, 5.15, 19.555], [5.073, 1.71, 19.782], [6.681, 8.606, 23.697], [2.768, 0.144, 17.74], [10.158, 5.044, 20.142], [1.428, 1.61, 23.696], [6.823, 4.656, 13.164], [7.791, 6.033, 14.191], [8.048, 0.287, 17.553], [3.874, 5.105, 23.639], [9.121, 1.601, 23.64], [3.028, 1.584, 15.355], [6.724, 7.913, 14.303], [3.51, 8.662, 12.958], [10.436, 8.849, 11.684], [9.576, 10.466, 16.48], [1.313, 1.49, 14.642], [5.541, 6.893, 18.12], [3.766, 3.168, 16.277], [1.409, 10.33, 13.811], [5.229, 1.936, 16.6], [7.822, 5.336, 19.304], [0.536, 8.181, 14.27], [3.647, 4.317, 14.874], [9.319, 8.853, 15.757], [6.79, 8.458, 16.809], [2.563, 8.686, 19.693], [0.885, 5.002, 18.715], [2.698, 10.294, 12.437], [6.304, 9.412, 10.818], [9.015, 7.37, 13.11]]}, "structure_after_r2SCAN": {"cell_angstrom": [10.5, 10.5, 29.0], "elements": "Si O O Si Si Si Si O O Si Si O Si O O O O O O Si O O Si O O O O Si O Si O Si O O O O O O Si O O O Si O Si O Si Si O Si O Si Si O O Si O O O O O O O Si O Si O O O O O O O O O Hf Hf Hf O O O Hf O Hf O Hf O Hf Hf Hf O O O Hf O O Hf Hf O O Hf Hf O O O Hf O O Hf O O Hf O O O O O Hf Hf O O Hf O O Hf O O Hf Hf O O O O O O O O O O O Hf O O O O O O O Ga Ga O Ga O O O La O O La O Ga Ga Ga O", "tags": "00011000001101010111011001100101111101110100111110001101111001001010101012121222221222212211211211212121112211121121212211221222211121121121112211111111111111111111", "positions_angstrom": [[0.76, 0.581, 5.996], [4.452, 4.374, 8.162], [8.65, 3.185, 6.885], [0.55, 4.49, 13.163], [9.261, 4.568, 10.673], [4.683, 7.5, 6.696], [5.706, 1.906, 6.089], [0.191, 9.733, 6.703], [2.17, 0.05, 5.344], [8.631, 1.666, 6.296], [6.918, 6.427, 10.701], [6.031, 7.596, 11.53], [9.533, 9.768, 7.845], [6.135, 10.106, 12.431], [4.379, 6.017, 6.083], [10.596, 4.549, 11.579], [1.183, 1.844, 6.921], [1.822, 5.553, 13.352], [6.101, 5.061, 10.863], [9.176, 8.798, 12.069], [5.341, 3.475, 5.824], [5.67, 10.001, 9.304], [6.755, 3.958, 11.887], [3.704, 10.429, 7.599], [3.813, 7.754, 8.051], [8.203, 8.772, 10.793], [8.482, 6.018, 10.992], [9.352, 4.511, 7.489], [2.787, 3.875, 6.185], [4.402, 7.603, 12.008], [4.206, 8.718, 5.705], [3.554, 7.984, 16.106], [10.264, 10.05, 9.261], [5.802, 8.969, 19.924], [8.643, 9.969, 13.084], [5.722, 2.729, 11.883], [7.197, 1.58, 5.546], [3.446, 1.631, 12.372], [3.221, 4.324, 9.26], [7.909, 6.205, 16.094], [8.646, 0.603, 7.538], [3.69, 7.605, 10.592], [1.56, 3.396, 7.133], [2.054, 3.38, 8.678], [2.861, 7.323, 9.26], [9.856, 5.107, 14.078], [0.937, 9.397, 10.147], [3.328, 5.638, 13.978], [1.443, 8.094, 9.319], [7.62, 7.162, 7.844], [9.89, 1.242, 5.303], [4.726, 0.668, 8.629], [4.249, 2.427, 11.236], [3.603, 3.848, 10.756], [8.622, 8.436, 7.841], [7.106, 9.674, 13.657], [6.866, 6.936, 9.217], [4.229, 1.561, 9.866], [6.012, 10.536, 17.791], [9.582, 4.357, 9.085], [0.354, 4.46, 6.854], [6.708, 10.504, 14.993], [4.675, 0.869, 5.369], [4.265, 4.461, 6.538], [8.178, 3.475, 11.228], [3.661, 10.243, 5.974], [2.514, 5.768, 9.273], [8.454, 5.859, 7.26], [2.184, 10.287, 10.562], [5.608, 1.663, 7.706], [4.297, 6.237, 12.838], [6.298, 7.531, 6.957], [3.296, 1.956, 19.602], [7.511, 1.936, 23.503], [8.782, 8.806, 18.853], [6.072, 1.935, 21.977], [7.199, 1.829, 17.994], [11.328, 5.43, 21.973], [7.185, 10.684, 21.69], [9.955, 5.429, 23.441], [4.659, 7.19, 21.498], [11.323, 1.934, 21.974], [1.062, 3.045, 13.563], [6.07, 8.936, 21.983], [4.657, 10.688, 21.495], [8.658, 10.683, 23.075], [9.917, 3.674, 21.49], [4.787, 7.258, 19.348], [8.661, 7.182, 23.075], [8.661, 3.679, 23.073], [3.096, 6.865, 15.043], [0.889, 7.038, 18.056], [4.699, 8.94, 23.455], [1.903, 1.93, 18.084], [8.536, 1.806, 19.629], [9.911, 7.184, 21.49], [4.596, 10.662, 19.364], [1.948, 8.851, 18.247], [2.259, 8.935, 23.502], [11.22, 3.792, 18.02], [3.408, 7.184, 23.08], [9.685, 10.632, 19.368], [7.194, 3.683, 21.682], [0.73, 10.514, 17.99], [0.978, 1.61, 16.056], [4.428, 3.756, 19.281], [1.944, 3.682, 21.682], [7.516, 5.43, 23.503], [4.891, 0.412, 16.029], [3.565, 7.427, 17.625], [3.209, 3.377, 17.506], [3.41, 3.682, 23.076], [8.194, 3.579, 17.822], [11.04, 1.901, 19.723], [1.937, 7.184, 21.689], [4.843, 8.856, 15.785], [1.935, 10.685, 21.689], [9.652, 3.644, 19.337], [3.406, 10.686, 23.079], [9.951, 8.934, 23.445], [5.83, 5.4, 19.826], [9.846, 7.208, 19.447], [4.701, 1.935, 23.451], [4.666, 3.681, 21.494], [7.118, 5.415, 17.803], [7.186, 7.185, 21.692], [2.264, 5.432, 23.502], [11.322, 8.935, 21.975], [6.077, 5.432, 21.978], [2.192, 8.893, 16.155], [5.46, 4.346, 17.536], [11.101, 8.921, 19.895], [9.907, 10.685, 21.488], [3.272, 5.453, 19.35], [5.854, 2.023, 19.599], [7.511, 8.934, 23.505], [3.398, 0.294, 17.641], [10.976, 5.378, 19.957], [2.258, 1.938, 23.504], [7.044, 4.784, 13.268], [8.178, 6.186, 14.108], [8.738, 0.599, 17.368], [4.704, 5.433, 23.447], [9.951, 1.929, 23.448], [3.624, 1.741, 15.21], [7.145, 8.095, 14.171], [3.7, 8.825, 12.806], [10.73, 8.995, 11.594], [10.275, 10.777, 16.302], [1.93, 1.727, 14.419], [6.251, 7.223, 17.959], [4.45, 3.372, 16.099], [1.686, 10.525, 13.681], [5.884, 2.172, 16.399], [8.624, 5.64, 19.169], [0.974, 8.349, 14.149], [3.997, 4.413, 14.699], [9.875, 9.165, 15.633], [7.502, 8.76, 16.664], [3.345, 8.975, 19.608], [1.665, 5.343, 18.504], [2.861, 10.419, 12.235], [6.538, 9.524, 10.768], [9.416, 7.501, 13.042]]}, "run_times": ["melt and quench of 2 cells with the learned potential PET-MAD, 64 runs (164 atoms): 2,254 to 5,695 s each on 4 vCPUs (AMD EPYC, Intel Xeon).", "r²SCAN relaxation, 128 runs (164 atoms): 129 to 1,368 s each on 16 vCPUs (AMD EPYC, Intel Xeon).", "HSE06 single point, 4 runs (164 atoms): 398 to 776 s each on 16 vCPUs (AMD EPYC)."]}